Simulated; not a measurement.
{"property": "core-level binding energies and their shifts (XPS)", "surface": "Ir(111), with a quarter layer of O in fcc hollows (2×2)", "species": "SiH3(NSi2H6) (trisilylamine), adsorbed whole. Its N is bonded to 1 Ir of the surface.", "structure_from": "r²SCAN+rVV10 in our DFT code relaxed it, after a search with a learned potential. It's the lowest structure found in which the adsorbate stays whole, but the search also met a lower product of a reaction. In that functional it lies at -0.83 eV from the clean slab and the free adsorbate.", "series": ["Core levels after adsorption of the monoaminosilanes on Ir(111), with a quarter layer of O in fcc hollows (2×2), changing the amino group", "Core levels after adsorption of SiH3(NSi2H6) on metals with adsorbed O, changing the metal, with its usual cover of O"], "slab": "The slab was cut from the bulk crystal, with 4 atomic layers. The lowest 2 are held at the bulk's places. Here its cell has 64 Ir, 4 O, 3 Si, 9 H and N in all, on 1.02 nm², which makes 0.98 of the added species per nm².", "definition": "A binding energy is the energy that takes one electron out of that atom's core shell, with the other electrons relaxed and the nuclei held, as in the main line of an X-ray photoelectron spectrum (XPS). It counts from the Fermi level. For a shift from a gas, the clean face's work function is added. A shift is this line less the other, so that a positive one is a higher binding energy. Its initial-state part is the change in the depth of the shell's Kohn–Sham level without a hole, and its final-state part is the rest, which is negative where the hole is better screened. Satellites, multiplets and vibrations are left out.", "method": "Plane-wave PAW DFT in VASP 6.6.1, in r²SCAN, RPBE and PBEsol, all on that one structure, with a cutoff of 450 eV, real-space projectors, Gaussian smearing of 0.15 eV, a shifted 3×3 mesh, and the Coulomb kernel cut off across the vacuum. The PAW files are Ir, O, Si_GW, H and N_GW. Each energy is the difference of two self-consistent total energies, with and without the hole (ΔSCF). The hole is spherical and has no spin, and the rest of the core is frozen. The runs have no spin. The electron goes to the Fermi level. Our own classical correction, for a charge and its mirror image with the calculated dipole, takes out the repulsion of the hole's periodic images. Charges are Bader's, from critic2, and count the hole's own. They're only a rough guide to a shift, since a hole makes its atom's basin swell, and the border between two atoms of one element moves easily. So a species' gain of Bader electrons overstates what the hole draws from the slab, most of all where its atom is bonded to the surface. A bond here is a distance within about 0.4 Å of the sum of two covalent radii.", "scale": "The calculation gives only differences, so each functional is made to match one measured line of each element, which no shift depends on: Si 2p3/2 at 107.1 eV in SiH4 gas (our estimate from the 107.3 eV that Ozaki et al., 2016 give for Si 2p, which we take for the doublet's centre); N 1s at 405.52 eV in NH3 gas (as given by Jana and Herbert, 2023); Ir 4f7/2 at 60.8 eV from the Fermi level in iridium (as given by the X-Ray Data Booklet).", "known_errors": "Our lab check was on faces of metals, clean and with atoms or small molecules. r²SCAN missed 19 measured shifts of the substrate's own top atoms by 0.07 eV on average, or 20% of their mean size (RPBE by 0.06 eV and PBEsol by 0.06 eV), and by 0.1 at most, and had the right sign in 15 of the 15 of 0.2 eV or more. It missed 34 binding energies by 0.20 eV on average, or 0.05% (RPBE by 0.26 eV and PBEsol by 0.27 eV), and by 0.7 at most. In a change of those from one species or surface to another it missed by 0.29 eV, or 23% of the changes' mean size. That met our own marks. It had no case like this one, with such a species on this sort of substrate, so these values' errors may be larger. On the molecules by which we chose the PAW files, r²SCAN's shifts differed on average from those of all-electron PySCF, whose whole core relaxes, by 0.18 eV for Si (7%; 6 molecules; 0.11 eV in the final-state part alone) and 0.04 eV for N (1%; 8 molecules; 0.02 eV in the final-state part alone). No all-electron calculation has tested the frozen core of Ir. In tests on Al, Cu or Ru, a line moved by 0.02 eV on average and 0.07 at most with the holes twice as far apart, at the same coverage (6 holes, in PBEsol); by 0.01 eV on average and 0.02 at most with a finer k-mesh (6 holes, in PBEsol); by 0.04 eV on average and 0.14 at most with a cutoff of 600 eV and exact projectors (6 holes, in r²SCAN). At the top of a tall species the holes' distance moved one by 0.11 eV. No thicker slab of a metal was tested. No shift of a surface species from a free molecule was checked against measurements, and such a one also has the error of the face's vacuum level. The lines are for this coverage, and include the field of the species in the other cells. In three PBEsol tests outside metals, a quarter of the coverage moved a line by 0.14 to 0.37 eV, or 14 to 27% of the species' change to the vacuum level. A line also depends on its structure: bonds 0.02 Å shorter moved one molecule's Hf 4f by 0.22 eV.", "substrate": {"about": "Its own lines are of a hole in a supercell of 64 atoms of the bulk crystal, at the slab's calculated lattice. The scales' crystals have lattices of their own, so even a pure metal's line can differ a little from the one that sets its scale.", "binding_energy_eV": {"Ir 4f7/2": {"r²SCAN": 60.81, "RPBE": 60.81, "PBEsol": 60.81}}, "clean_face's_work_function_eV": {"r²SCAN": 5.71, "RPBE": 5.47, "PBEsol": 5.73}, "work_function_with_the_species_in_r²SCAN_eV": 4.9}, "lines": [{"line": "Si 2p3/2", "atom": "Si1", "which_is": "Si in SiH3(NSi2H6), bonded to 3 H and N", "atoms_like_it_with_itself": 3, "bond_lengths_ang": {"H": [1.47, 1.48, 1.49], "N": [1.81]}, "height_over_the_clean_face's_outermost_heavy_atom_ang": 2.0, "binding_energy_eV": {"r²SCAN": 100.56, "RPBE": 100.6, "PBEsol": 100.49}, "shifts": [{"from": "free SiH3(NSi2H6)'s Si bonded to 3 H and N", "eV": {"r²SCAN": -0.88, "RPBE": -1.01, "PBEsol": -0.88}, "initial-state_part_in_r²SCAN_eV": 1.23, "final-state_part_in_r²SCAN_eV": -2.11}], "in_r²SCAN": {"bader_charge_without_and_with_the_hole_e": [2.68, 1.85], "species'_gain_of_bader_electrons_with_the_hole": 0.45, "correction_for_the_hole's_images_already_included_eV": -0.07}}, {"line": "N 1s", "atom": "N2", "which_is": "N in SiH3(NSi2H6), bonded to 3 Si, and to Ir of the surface", "atoms_like_it_with_itself": 1, "bond_lengths_ang": {"Si": [1.81, 1.81, 1.81], "surface Ir": [2.37]}, "height_over_the_clean_face's_outermost_heavy_atom_ang": 1.3, "binding_energy_eV": {"r²SCAN": 397.95, "RPBE": 397.99, "PBEsol": 398.08}, "shifts": [{"from": "free SiH3(NSi2H6)'s N bonded to 3 Si", "eV": {"r²SCAN": -0.21, "RPBE": -0.34, "PBEsol": -0.19}, "initial-state_part_in_r²SCAN_eV": 2.36, "final-state_part_in_r²SCAN_eV": -2.57}], "in_r²SCAN": {"bader_charge_without_and_with_the_hole_e": [-2.15, -1.7], "species'_gain_of_bader_electrons_with_the_hole": 0.46, "correction_for_the_hole's_images_already_included_eV": -0.05}}, {"line": "Ir 4f7/2", "atom": "Ir3", "which_is": "surface Ir bonded to 9 Ir, and to N of the species", "atoms_like_it_with_itself": 1, "bond_lengths_ang": {"Ir": "2.73 to 2.80", "species N": [2.37]}, "height_over_the_clean_face's_outermost_heavy_atom_ang": -1.1, "binding_energy_eV": {"r²SCAN": 60.33, "RPBE": 60.33, "PBEsol": 60.36}, "shifts": [{"from": "the substrate's own line", "eV": {"r²SCAN": -0.47, "RPBE": -0.47, "PBEsol": -0.44}, "initial-state_part_in_r²SCAN_eV": -0.51, "final-state_part_in_r²SCAN_eV": 0.04}], "in_r²SCAN": {"bader_charge_without_and_with_the_hole_e": [0.07, -0.09], "correction_for_the_hole's_images_already_included_eV": 0.0}}], "agreement_of_the_functionals": {"shifts_whose_sign_they_agree_on": 3, "shifts_whose_sign_they_disagree_on": 0, "their_mean_span": "0.10 eV, or 19% of the shifts' mean size"}, "clean_face's_top_atoms'_binding_energies_in_r²SCAN_eV": ["Ir bonded to O and 9 Ir, 1.2 Å deep: 60.71", "Ir bonded to 9 Ir, 1.3 Å deep: 60.08", "Ir bonded to 12 Ir, 3.4 Å deep: 60.88"], "structure": {"about": "In Å, with z along the outward normal. The atoms with lines are numbered, and the rest of the species and the slab's nearest atoms follow.", "cell_ang": [[10.844, 0.0, 0.0], [-5.422, 9.391, 0.0], [0.0, 0.0, 22.0]], "atoms": ["Si1 0.00 0.00 0.00", "N2 -1.44 0.83 -0.72", "Ir3 -1.44 0.83 -3.09", "Si -2.88 0.00 0.00", "H -2.94 0.47 1.41", "H -2.65 -1.46 -0.03", "H -4.15 0.37 -0.66", "Si -1.44 2.50 0.00", "H 0.31 -1.28 -0.66", "H 1.14 0.93 -0.02", "H -0.38 -0.28 1.41", "H -1.02 2.30 1.42", "H -0.48 3.40 -0.65", "H -2.82 3.02 -0.03", "O -4.17 2.42 -2.03", "O -1.45 -2.33 -2.02", "O 1.30 2.40 -2.02", "Ir -4.16 0.75 -3.21", "Ir -0.02 -1.49 -3.21", "Ir -0.14 3.23 -3.21", "Ir -2.87 -1.49 -3.21", "Ir -2.73 3.23 -3.21", "Ir 1.29 0.76 -3.21", "Ir -1.44 -0.72 -5.42", "Ir -2.78 1.61 -5.42", "Ir -0.09 1.61 -5.42", "Ir 2.58 -1.49 -3.20", "Ir -5.47 -1.49 -3.20", "Ir -1.44 5.48 -3.20"]}, "run_times": ["the ground state of a slab in VASP, in PBEsol and then RPBE and then r²SCAN (81 atoms): 3,020 s on 16 vCPUs (Intel Xeon).", "a core hole of a slab in VASP, in PBEsol and then RPBE and then r²SCAN, 3 runs (81 atoms): 2,184 to 3,034 s each on 16 vCPUs (AMD EPYC, Intel Xeon)."]}